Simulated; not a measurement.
{"step": "Hf(N(CH3)2)(NH3)(Cp)* → Hf(N(CH3)2)(NH2)(Cp)* + H*", "abbreviations": {"Cp": "cyclopentadienyl, C5H5"}, "face": "HfN(100)", "about": "Part of a network of reactions for the thermal atomic layer deposition of HfN on itself. The slab was cut from the crystal at rev-vdW-DF2's lattice (a = 4.529 Å), and is 6.9 Å thick, with its lowest 50% of atoms held and Hf and N outermost. In rev-vdW-DF2 it had the lowest surface energy of 6 endings with the film's own formula, of 6 low-index faces that aren't polar, each in its smallest cell. In rev-vdW-DF2's tests of this slab with Cl, CO and an adatom, a finer k-mesh than the energies' moved an energy of adsorption by up to 0.02 eV (1.1%), a wider cell (where the site was the same) by 0.01 eV (0.6%), and more held layers by 0.07 eV (3.0%), where the percentages are of those energies' mean size. Its low work function can bring the program's warning of density in the vacuum, but 7.5 Å more vacuum moved the energies of NH₃, NH₂ and Br by at most 0.001 eV (0.1% of their binding). Vibrations are taken on a rigid slab, so by the reduced mass the stretch of a bond to one of its N, other than H's, can be a quarter or more too low.", "method": "Plane-wave PAW DFT in our DFT code. rev-vdW-DF2 made the structures and vibrations, from starts that learned potentials proposed, and r²SCAN+rVV10, optB88-vdW and RPBE are single points on those structures. optB88-vdW is close kin to rev-vdW-DF2, so their agreement shows little, and RPBE has no dispersion, so it binds large fragments too weakly. A star marks what is adsorbed. Each fragment is alone in its cell on a clean face, where a film that grows is crowded and rough. Energies are electronic, with no zero-point energy unless they say so. The slab is Hf60N60, with its lowest 60 atoms held, in a cell of 1.54 nm² by 25 Å, with a dipole correction. Its k-mesh is 2×2 shifted for structures and 3×3 shifted for energies, which are extrapolated from a Gaussian smearing of 0.2 eV. Each energy had a search for lower electronic states. rev-vdW-DF2's also tested for a magnet, and the other methods have spin only where it found one. Wavenumbers are with the slab held still, so by the reduced mass the stretch of a bond to one of its atoms is too low, by up to about half where that atom is much the lighter. Reactants and products are each at their lowest found, and apart, from runs that aren't among those timed here. Atoms count as bonded within 1.22 times the sum of their covalent radii plus 0.1 Å, and hollows of different stacking aren't told apart.", "search": "The learned potential PET-MAD began 18 scans and 40 guesses with the bonds half made, and refined the lowest, which it also tried at 24 other places. Another learned potential climbed from 32 copies of the lowest tops. DFT tried 2 of the lowest paths, and a lower one may exist. Moves between sites and conformers are taken to be faster than the step. One calculator jumped between all these structures, which is the likely cause of any warning on its trajectory's energy.", "known_errors": ["Against 15 barriers of small molecules on Ru, Rh, Ir and NiAl, derived from measurements (three are those of functionals that match molecular beams, one of them RPBE), the mean absolute error was 0.41 eV (46% of the mean size) in rev-vdW-DF2, 0.50 (55%) in r²SCAN+rVV10, 0.35 (39%) in optB88-vdW and 0.16 (18%) in RPBE. On average rev-vdW-DF2 put the 7 from the gas 0.56 eV (77%) too low, the 5 splittings on the surface 0.29 eV (31%) too low and the 3 recombinations 0.28 eV (22%) too high. In rev-vdW-DF2, 29 differences between them of over 0.2 eV (0.87 on average) were 58% off, and 86% had the right sign. So rev-vdW-DF2 missed our pass mark (0.2 eV and 25%, with differences under 50% off and 85% right in sign). RPBE met it. Trends between faces are barely tested. No measured case had a halogen, a precursor or a large ligand, or was on Mo or a silicide.", "In all 26 whole reactions that were checked against tabulated enthalpies (of metal halides, carbonyls and RuO₄), all four methods put the way from the gaseous precursor to the film too far uphill, by a mean 1.6 to 1.9 eV a molecule (47% to 57% of the mean size). Their spread doesn't show this error, and how it's shared among the steps is unknown.", "A random 162 steps were searched again on PET-MAD alone, about three times as hard and from another seed. In rev-vdW-DF2 its top was over 0.1 eV lower (about 14% of a typical barrier) in 24, and that much higher in 11. Only 10 of the lower ones were converged saddles that lead to the products, and those were at most 0.5 eV lower.", "As a test of the program alone, VASP made r²SCAN+rVV10 single points on the same structures for 1099 steps of smaller fragments without spin. Its barriers differed from our DFT code's by a mean 0.004 eV (0.6% of their mean size), and by at most 0.03."], "outcome": "The top is a saddle that was converged on DFT's forces, with a negative curvature along its mode. DFT relaxations from its two sides gave the structures before and after it. Those could stop at 0.05 eV/Å, so either may be a shelf and no true minimum.", "top_above_the_reactants_eV": {"rev-vdW-DF2": 0.53, "r²SCAN+rVV10": 0.51, "optB88-vdW": 0.52, "RPBE": 0.51, "range": "0.02 eV, 4% of their mean size (0.02 eV without RPBE)"}, "reaction_energy_eV": {"rev-vdW-DF2": -1.83, "r²SCAN+rVV10": -2.05, "optB88-vdW": -2.0, "RPBE": -2.01, "range": "0.22 eV, 11% of their mean size (0.22 eV without RPBE)", "signs": "agree"}, "rates": {"about": "By transition-state theory, at kT/h over the highest in free energy of the top and the two sides, with no tunnelling, diffusion or count of equivalent paths. Where two fragments meet, a constant is per site, and is to be multiplied by both coverages. The adsorbate's atoms vibrate harmonically on a rigid slab, with imaginary modes and those under 50 cm⁻¹ raised to that, which understates the entropy of what is loosely bound.", "°C": [200, 300, 400], "forward": {"rev-vdW-DF2_zero_point_change_to_the_top_eV": -0.18, "rev-vdW-DF2_prefactor_over_the_top_at_300_°C_per_s": "6.7e+12", "log10_rate_constant_per_s": {"rev-vdW-DF2": [9.0, 9.7, 10.3], "r²SCAN+rVV10": [9.3, 10.0, 10.4], "optB88-vdW": [9.1, 9.8, 10.3], "RPBE": [9.2, 9.9, 10.4], "range": [0.3, 0.3, 0.1], "range_without_RPBE": [0.3, 0.3, 0.1]}}, "backward": {"rev-vdW-DF2_zero_point_change_to_the_top_eV": -0.1, "rev-vdW-DF2_prefactor_over_the_top_at_300_°C_per_s": "4.3e+12", "log10_rate_constant_per_s": {"rev-vdW-DF2": [-11.6, -7.3, -4.3], "r²SCAN+rVV10": [-13.6, -9.0, -5.7], "optB88-vdW": [-13.2, -8.7, -5.5], "RPBE": [-13.3, -8.7, -5.5], "range": [2.0, 1.7, 1.4], "range_without_RPBE": [2.0, 1.7, 1.4]}}}, "in_rev-vdW-DF2": {"apart": {"Hf(N(CH3)2)(NH3)(Cp)*": "Hf to 4 Hf and 1 N; N to 1 Hf; C to 1 Hf (×2)", "Hf(N(CH3)2)(NH2)(Cp)*": "Hf to 4 Hf and 1 N; N to 1 Hf (×2)", "H*": "H to 1 Hf"}, "along_the_path": {"before": {"eV_against_the_top_on_the_structures_mesh": -0.52, "parting_N21–H24_Å": 1.03, "bonded": "Hf to 4 Hf and 1 N; N to 1 Hf; C to 1 Hf (×2)"}, "top": {"eV_against_the_top_on_the_structures_mesh": 0.0, "parting_N21–H24_Å": 1.35, "bonded": "Hf to 4 Hf and 1 N; N to 1 Hf; C to 1 Hf (×2); H to 1 Hf"}, "after": {"eV_against_the_top_on_the_structures_mesh": -1.74, "parting_N21–H24_Å": 2.22, "bonded": "Hf to 4 Hf and 1 N; N to 1 Hf; C to 1 Hf; H to 1 Hf (×2)"}}, "at_the_top": {"bonds_to_the_slab_Å": {"Hf1–N(s)": [2.27], "Hf1–Hf(s)": [3.07, 3.14, 3.29, 3.43], "N6–Hf(s)": [2.27], "C17–Hf(s)": [2.78], "C19–Hf(s)": [2.61], "H20–Hf(s)": [2.34]}, "own_bonds_Å": {"Hf1–N6": 2.3, "C2–N6": 1.47, "N6–C7": 1.47, "Hf1–C11": 2.43, "Hf1–C13": 2.63, "C11–C13": 1.42, "Hf1–C15": 2.6, "C13–C15": 1.4, "Hf1–C17": 2.39, "C15–C17": 1.45, "Hf1–C19": 2.32, "C11–C19": 1.46, "C17–C19": 1.5, "Hf1–N21": 2.27, "Hf1–H24": 2.06, "N21–H24": 1.35}, "bader_charge_e": -0.61, "bader_charges_e": {"Hf1": 1.76, "C2": 0.32, "N6": -1.21, "C7": 0.3, "C11": -0.2, "C13": -0.09, "C15": -0.13, "C17": -0.36, "C19": -0.39, "N21": -1.13}, "work_function_eV": {"clean": 2.87, "with_it": 2.8}, "d_band_centre_of_the_bonded_atoms_when_clean_eV": 1.44, "largest_move_of_a_slab_atom_Å": 0.15, "wavenumbers_cm-1": "1293i 59 65 71 99 119 127 143 151 178 193 213 223 236 259 262 265 298 343 357 388 424 479 526 554 571 598 671 699 724 757 812 842 872 887 903 969 1002 1023 1025 1045 1065 1076 1096 1114 1164 1199 1209 1317 1362 1374 1379 1391 1411 1422 1434 1444 1453 1522 2730 2791 2833 2882 2888 2899 2965 3012 3114 3125 3139 3387 3486", "structure_Å": "Hf1 0.00 0.00 2.24; C2 0.01 3.19 2.84; H3 -1.03 3.10 2.48; H4 0.38 4.21 2.55; H5 0.01 3.16 3.94; N6 0.86 2.14 2.27; C7 2.20 2.32 2.85; H8 2.58 3.33 2.61; H9 2.90 1.57 2.44; H10 2.19 2.22 3.95; C11 -1.27 -1.53 3.65; H12 -0.88 -2.52 3.88; C13 -1.26 -0.40 4.52; H14 -0.74 -0.35 5.47; C15 -1.90 0.68 3.89; H16 -2.01 1.67 4.32; C17 -2.35 0.27 2.58; H18 -3.27 0.69 2.14; C19 -2.00 -1.17 2.44; H20 -2.71 -1.89 1.97; N21 1.71 -0.53 3.63; H22 1.71 -1.40 4.16; H23 2.58 -0.04 3.82; H24 1.80 -0.99 2.37; Hf(s) 0.90 2.01 0.01; Hf(s) 1.72 -1.17 -0.01; Hf(s) -2.26 1.22 -0.03; Hf(s) -1.45 -1.92 -0.01; N(s) -0.27 0.04 -0.01"}}, "notes": ["Whatever has over nine atoms other than H is in a wider cell than the rest. Each energy is taken against its own cell's clean slab."], "run_times": ["a search for a fragment's poses with the learned potential PET-MAD (144 atoms): 1,385 s on 16 vCPUs (AMD EPYC).", "a search for a step's saddles with the learned potential PET-MAD (144 atoms): 4,176 s on 16 vCPUs (Intel Xeon).", "rev-vdW-DF2 search for a saddle and its ends in our DFT code, with the learned potential PET-MAD choosing the steps (144 atoms): 5,775 s on 16 vCPUs (Intel Xeon).", "rev-vdW-DF2 relaxation of a slab in our DFT code (120 atoms): 125 s on 16 vCPUs (AMD EPYC).", "a run of our DFT code that needed more memory, 2 runs (120 to 144 atoms): 231 to 1,107 s each on 16 vCPUs (AMD EPYC, Intel Xeon).", "rev-vdW-DF2 single point on a slab in our DFT code, with a search for lower electronic states, 2 runs (120 to 144 atoms): 928 to 1,249 s each on 32 vCPUs (AMD EPYC, Intel Xeon).", "r²SCAN+rVV10 single point on a slab in our DFT code, with a search for lower electronic states, 2 runs (120 to 144 atoms): 702 to 899 s each on 16 vCPUs (Intel Xeon).", "optB88-vdW single point on a slab in our DFT code, with a search for lower electronic states, 2 runs (120 to 144 atoms): 202 to 219 s each on 16 vCPUs (AMD EPYC).", "RPBE single point on a slab in our DFT code, with a search for lower electronic states, 2 runs (120 to 144 atoms): 162 to 585 s each on 16 vCPUs (AMD EPYC, Intel Xeon).", "rev-vdW-DF2 single point on a slab in our DFT code, with a search for lower electronic states (120 atoms): 70 s on 16 vCPUs (AMD EPYC).", "searches for saddles and their ends with a learned potential, and not DFT (144 atoms): 18 s on one shared H100.", "rev-vdW-DF2 force constants of an adsorbate by finite differences in our DFT code, 4 runs (144 atoms): 1,578 to 4,984 s each on 16 vCPUs (AMD EPYC, Intel Xeon)."]}